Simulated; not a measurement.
{"material": "amorphous SiO₂/largely crystalline HfO₂ with an oxide layer of 50% Be and 50% Ti", "family": "dipole layers between amorphous silica and largely crystalline hafnia", "design": {"dopant": "Ti", "codopant": "Be", "share": 50}, "added_cations_1e14_per_cm2": {"Be": 3.63, "Ti": 3.63}, "method": "Learned potentials made this structure. NEP89 quenched the two films, and PET-MAD relaxed them, and then, with every mass set to 25 u, melted the middle of the stack at 5000 K, held it at 3200 K for 4.5 ps, cooled it to 1400 K in 9 ps and then to 100 K, and relaxed it. r²SCAN at 500 eV (PAW, Γ point, dipole correction) then relaxed it for up to 12 steps, towards 0.12 eV/Å. Atoms tagged 0 stayed where the potentials put them, and those tagged 2 moved as one body. The undoped stacks' and crystalline oxides' values were calculated beforehand in the DFT code, with the same PAW files. A threshold shift is the vacuum step of a blank, which is the same stack with a layer of HfO₂, less this stack's.", "check_against_measurements": "This method missed its check: for six elements, differences between mean shifts were 0.32 V off, where 0.25 was allowed and predicting no change gives 0.44. That supports a large change's direction, and not its size. The other quantities are unchecked. No measured shift was compared for Be. Measured with Ti alone, in other stacks: about +0.25 V for 1 nm of its oxide (Maeng et al., Applied Physics Letters 96, 082905, 2010).", "limits": "There is no silicon channel, gate metal or fixed charge, and the layer was put at the interface by hand. The potentials have no explicit long-range electrostatics. PET-MAD's energies favour large dipoles more than r²SCAN's do, so it probably exaggerates differences between layers. The slab's free faces can set its gap. The melt's height is fixed by an assumed volume for each oxide, which the added thickness mostly repeats.", "note": "This is one small glass. Its step scatters from glass to glass by 0.6 to 1.2 V, depending on the layer, so only the mean of many is a prediction. A state's shares are as the DFT code divides it among the atoms, and another division would give other shares.", "zero_of_the_shifts": "The blank only adds HfO₂ to HfO₂, which should shift nothing, yet its vacuum step lies 0.26 ± 0.05 V from that of the stack with no layer, for an unknown cause. So the zero of these shifts is unsure by about that much, and those from the blank were mostly more negative than the measured ones.", "threshold_shift_of_all_cells_V": {"mean": 0.081, "standard_error": 0.068, "cells": 128, "mean_from_the_stack_with_no_layer": 0.345}, "r2SCAN": {"vacuum_step_hafnia_less_silica_eV": -2.224, "slab_gap_eV": 3.221, "highest_filled_state_shares": {"O": 0.94, "Si": 0.0, "Hf": 0.03, "Be": 0.0, "Ti": 0.02}, "lowest_empty_state_shares": {"O": 0.19, "Si": 0.0, "Hf": 0.05, "Be": 0.0, "Ti": 0.75}, "threshold_shift_V": 1.133, "largest_force_left_eV_per_angstrom": 0.085, "dopants": {"Be": {"effective_coordination_number": 2.95, "oxygen_bond_angstrom": 1.547, "share_of_its_oxygens_on_Si": 0.36, "share_of_its_oxygens_on_Hf": 0.73}, "Ti": {"effective_coordination_number": 4.32, "oxygen_bond_angstrom": 1.887, "share_of_its_oxygens_on_Si": 0.19, "share_of_its_oxygens_on_Hf": 0.69}}, "Si_O_Si_bridges": 44, "oxygens_on_one_Si": 8, "O_O_bonds": 0}, "structure_from_the_learned_potentials": {"cell_angstrom": [10.5, 10.5, 28.0], "elements": "O O O Si O O Si Si O O O O O O Si O O Si Si O O O Si O O Si Si Si Si O O O Si Si O O O O O O O O O Si O Si O O O O O O Si Si Si O Si O Si O Si O O Si O Si Si O O O O O O O Hf Hf O O O Hf O O O Hf O Hf Hf O O O O Hf O Hf O O Hf O Hf O Hf O O Hf O Hf O O O O O O Hf O O O O Hf Hf Hf O O O O O Hf O Hf O O O Hf Hf Hf O O Hf O Hf O O O O O Be O O Ti O O O Ti O O O Be Be O O Ti Ti Be O O", "tags": "01010100010011000111100111110000001010000111001100110011100000001111001121211112211112222111111121111222212212222111221122211112121121122122112111111111111111111111", "positions_angstrom": [[1.491, 1.993, 8.631], [2.194, 4.031, 10.058], [9.067, 2.102, 5.126], [5.108, 10.117, 13.069], [9.126, 8.83, 7.283], [2.756, 8.015, 10.074], [10.117, 4.784, 8.007], [3.852, 3.66, 6.294], [1.049, 8.034, 7.35], [5.378, 8.334, 9.874], [8.272, 7.332, 5.283], [5.706, 0.946, 7.852], [7.366, 2.059, 9.655], [0.314, 10.096, 8.931], [5.2, 6.271, 6.909], [8.322, 10.027, 5.088], [3.523, 3.583, 7.855], [0.677, 0.988, 9.669], [1.435, 3.262, 13.226], [0.408, 3.833, 12.062], [0.331, 8.395, 11.551], [2.605, 4.09, 5.382], [10.39, 8.672, 8.286], [1.664, 0.735, 10.955], [7.991, 8.132, 11.022], [8.426, 2.162, 10.896], [6.688, 8.983, 10.58], [0.898, 4.697, 10.721], [1.323, 4.971, 5.757], [8.034, 4.657, 5.479], [4.728, 7.453, 5.903], [4.507, 6.543, 8.356], [7.152, 0.854, 8.604], [3.943, 8.838, 6.199], [3.949, 0.395, 12.259], [4.949, 4.838, 6.205], [10.216, 4.702, 9.602], [9.481, 3.463, 7.303], [6.614, 1.457, 5.407], [8.233, 0.871, 7.385], [0.058, 4.29, 5.017], [7.263, 10.022, 9.492], [2.749, 2.724, 12.42], [4.021, 7.951, 9.053], [1.112, 4.947, 7.385], [1.286, 8.006, 5.737], [9.854, 1.718, 10.233], [3.741, 1.997, 10.07], [4.82, 10.1, 5.772], [6.773, 6.34, 7.17], [8.319, 3.677, 11.446], [9.949, 7.585, 9.398], [9.26, 3.594, 5.686], [5.319, 1.043, 6.262], [2.776, 2.896, 9.09], [2.594, 7.892, 12.729], [3.046, 1.449, 11.448], [9.29, 6.03, 7.368], [9.034, 8.709, 5.659], [0.013, 8.662, 5.009], [8.076, 6.075, 6.286], [2.578, 8.879, 5.349], [1.52, 6.485, 5.26], [8.101, 0.973, 5.762], [6.139, 9.518, 12.0], [1.803, 7.663, 11.382], [9.515, 7.584, 10.972], [9.441, 6.18, 11.784], [3.565, 8.89, 7.778], [4.25, 2.17, 5.866], [5.933, 0.56, 14.093], [8.095, 1.23, 12.18], [6.968, 5.423, 22.284], [4.147, 4.443, 17.385], [4.256, 5.66, 22.384], [4.146, 2.708, 16.34], [1.48, 6.097, 11.186], [5.233, 8.973, 16.596], [2.12, 2.493, 16.631], [4.372, 1.758, 22.424], [8.28, 0.309, 22.426], [4.288, 6.066, 13.704], [6.695, 3.826, 18.889], [8.238, 8.807, 18.369], [6.051, 6.538, 15.861], [7.037, 7.351, 21.598], [1.474, 3.616, 20.815], [5.334, 7.373, 22.817], [0.054, 3.54, 22.404], [9.658, 3.576, 18.854], [1.903, 3.854, 18.873], [7.785, 1.217, 14.132], [8.201, 5.234, 17.172], [1.056, 8.977, 18.042], [8.181, 1.472, 19.993], [4.285, 3.749, 14.573], [9.63, 9.131, 22.219], [0.507, 5.43, 17.161], [2.6, 5.714, 17.781], [6.748, 7.419, 18.435], [0.59, 2.408, 18.079], [8.096, 8.109, 22.991], [8.383, 6.233, 20.453], [9.246, 5.16, 21.978], [5.763, 2.007, 20.991], [7.007, 1.809, 18.132], [2.786, 2.167, 21.342], [4.966, 5.447, 20.569], [1.282, 0.306, 18.801], [2.402, 5.073, 21.821], [3.051, 0.049, 22.583], [8.555, 9.064, 20.509], [6.458, 3.929, 20.836], [7.803, 3.266, 14.162], [3.51, 9.532, 20.217], [1.826, 7.121, 19.093], [10.329, 6.82, 22.464], [4.245, 8.987, 22.054], [4.858, 8.678, 18.626], [3.336, 9.376, 15.742], [4.703, 3.708, 22.898], [5.564, 0.068, 22.544], [8.091, 3.347, 21.882], [6.708, 10.276, 18.745], [2.408, 6.504, 15.956], [6.016, 5.485, 17.655], [3.084, 9.138, 17.716], [9.457, 1.852, 21.761], [9.65, 4.804, 14.652], [0.278, 0.403, 22.371], [4.351, 6.77, 18.254], [5.92, 5.066, 14.498], [6.9, 0.167, 20.918], [9.519, 5.551, 18.621], [1.234, 9.274, 16.039], [2.949, 7.401, 22.28], [1.759, 0.271, 20.85], [9.894, 7.63, 18.464], [1.366, 6.878, 21.072], [5.87, 8.822, 20.651], [0.436, 1.899, 20.313], [0.186, 5.284, 20.446], [0.908, 8.847, 21.187], [9.704, 9.915, 17.411], [3.86, 7.502, 13.38], [7.916, 8.535, 16.289], [0.975, 2.078, 14.182], [9.644, 9.091, 15.637], [1.82, 4.654, 14.065], [7.725, 1.763, 16.319], [7.204, 5.662, 13.161], [0.638, 5.893, 15.342], [5.13, 1.677, 17.67], [6.339, 3.97, 16.199], [4.48, 8.874, 13.985], [3.342, 4.911, 14.096], [6.425, 8.045, 16.158], [9.968, 2.78, 16.459], [9.16, 10.285, 14.472], [8.547, 3.715, 15.906], [8.73, 4.816, 12.802], [1.882, 1.634, 15.313], [10.272, 7.399, 15.046], [3.248, 0.783, 15.356]]}, "structure_after_r2SCAN": {"cell_angstrom": [10.5, 10.5, 28.0], "elements": "O O O Si O O Si Si O O O O O O Si O O Si Si O O O Si O O Si Si Si Si O O O Si Si O O O O O O O O O Si O Si O O O O O O Si Si Si O Si O Si O Si O O Si O Si Si O O O O O O O Hf Hf O O O Hf O O O Hf O Hf Hf O O O O Hf O Hf O O Hf O Hf O Hf O O Hf O Hf O O O O O O Hf O O O O Hf Hf Hf O O O O O Hf O Hf O O O Hf Hf Hf O O Hf O Hf O O O O O Be O O Ti O O O Ti O O O Be Be O O Ti Ti Be O O", "tags": "01010100010011000111100111110000001010000111001100110011100000001111001121211112211112222111111121111222212212222111221122211112121121122122112111111111111111111111", "positions_angstrom": [[1.491, 1.993, 8.631], [2.189, 4.079, 10.034], [9.067, 2.102, 5.126], [5.228, 10.282, 13.003], [9.126, 8.83, 7.283], [2.755, 8.057, 10.051], [10.117, 4.784, 8.007], [3.852, 3.66, 6.294], [1.049, 8.034, 7.35], [5.371, 8.35, 9.878], [8.272, 7.332, 5.283], [5.706, 0.946, 7.852], [7.354, 2.062, 9.648], [0.344, 10.08, 8.954], [5.2, 6.271, 6.909], [8.322, 10.027, 5.088], [3.523, 3.583, 7.855], [0.701, 0.986, 9.67], [1.539, 3.424, 13.203], [0.449, 3.935, 12.069], [0.313, 8.456, 11.51], [2.605, 4.09, 5.382], [10.39, 8.672, 8.286], [1.695, 0.789, 10.969], [7.98, 8.106, 11.0], [8.453, 2.17, 10.848], [6.701, 8.986, 10.546], [0.924, 4.791, 10.702], [1.323, 4.971, 5.757], [8.034, 4.657, 5.479], [4.728, 7.453, 5.903], [4.507, 6.543, 8.356], [7.152, 0.854, 8.604], [3.943, 8.838, 6.199], [4.044, 0.531, 12.219], [4.949, 4.838, 6.205], [10.235, 4.75, 9.601], [9.481, 3.463, 7.303], [6.614, 1.457, 5.407], [8.233, 0.871, 7.385], [0.058, 4.29, 5.017], [7.297, 10.009, 9.463], [2.806, 2.82, 12.384], [4.024, 7.956, 9.043], [1.112, 4.947, 7.385], [1.286, 8.006, 5.737], [9.873, 1.726, 10.192], [3.752, 2.055, 10.04], [4.82, 10.1, 5.772], [6.773, 6.34, 7.17], [8.395, 3.707, 11.352], [9.952, 7.577, 9.381], [9.26, 3.594, 5.686], [5.319, 1.043, 6.262], [2.757, 2.926, 9.076], [2.557, 8.093, 12.705], [3.078, 1.529, 11.424], [9.29, 6.03, 7.368], [9.034, 8.709, 5.659], [0.013, 8.662, 5.009], [8.076, 6.075, 6.286], [2.578, 8.879, 5.349], [1.52, 6.485, 5.26], [8.101, 0.973, 5.762], [6.201, 9.58, 11.956], [1.802, 7.756, 11.36], [9.52, 7.612, 10.942], [9.522, 6.207, 11.735], [3.565, 8.89, 7.778], [4.25, 2.17, 5.866], [6.072, 0.705, 14.016], [8.135, 1.258, 12.133], [7.275, 5.793, 22.173], [4.456, 4.792, 17.193], [4.563, 6.03, 22.273], [4.348, 3.002, 16.237], [1.543, 6.166, 11.206], [5.505, 9.346, 16.517], [2.329, 2.852, 16.566], [4.679, 2.127, 22.312], [8.587, 0.678, 22.315], [4.352, 6.334, 13.539], [6.945, 4.156, 18.765], [8.521, 9.17, 18.259], [6.284, 6.936, 15.761], [7.344, 7.72, 21.486], [1.781, 3.986, 20.704], [5.641, 7.743, 22.706], [0.361, 3.91, 22.292], [10.02, 3.968, 18.914], [2.229, 4.231, 18.772], [7.975, 1.312, 14.105], [8.463, 5.565, 17.124], [1.334, 9.309, 17.969], [8.486, 1.826, 19.87], [4.485, 4.03, 14.466], [9.937, 9.501, 22.108], [0.783, 5.726, 17.054], [2.895, 6.032, 17.668], [7.03, 7.769, 18.312], [0.839, 2.752, 18.041], [8.403, 8.478, 22.879], [8.69, 6.603, 20.342], [9.553, 5.53, 21.866], [6.07, 2.377, 20.879], [7.237, 2.117, 18.008], [3.093, 2.537, 21.231], [5.273, 5.817, 20.458], [1.581, 0.662, 18.683], [2.709, 5.443, 21.71], [3.358, 0.419, 22.472], [8.862, 9.434, 20.398], [6.765, 4.299, 20.724], [8.348, 3.273, 14.027], [3.807, 9.892, 20.111], [2.114, 7.452, 18.972], [10.636, 7.19, 22.352], [4.552, 9.357, 21.942], [5.135, 9.006, 18.53], [3.588, 9.712, 15.688], [5.01, 4.077, 22.787], [5.871, 0.438, 22.432], [8.398, 3.717, 21.771], [6.983, 10.625, 18.64], [2.657, 6.787, 15.823], [6.33, 5.826, 17.536], [3.35, 9.435, 17.645], [9.764, 2.222, 21.649], [9.848, 5.099, 14.613], [0.585, 0.772, 22.26], [4.638, 7.091, 18.149], [5.99, 5.493, 14.416], [7.207, 0.537, 20.807], [9.812, 5.905, 18.522], [1.51, 9.552, 15.958], [3.256, 7.77, 22.168], [2.066, 0.641, 20.739], [10.17, 7.976, 18.355], [1.673, 7.248, 20.961], [6.178, 9.191, 20.539], [0.758, 2.245, 20.22], [0.501, 5.678, 20.357], [1.215, 9.217, 21.075], [9.994, 10.251, 17.31], [3.849, 7.754, 13.318], [8.182, 8.893, 16.19], [1.093, 2.309, 14.239], [9.943, 9.369, 15.551], [1.989, 4.844, 13.953], [7.825, 1.912, 16.186], [7.332, 5.637, 13.081], [0.904, 6.175, 15.241], [5.339, 2.06, 17.616], [6.68, 4.326, 15.966], [4.541, 9.069, 13.925], [3.5, 5.106, 13.909], [6.69, 8.413, 16.089], [10.048, 3.054, 16.558], [9.48, 10.514, 14.337], [8.783, 4.021, 15.745], [8.874, 4.788, 12.71], [2.082, 1.926, 15.307], [10.518, 7.672, 14.977], [3.466, 1.127, 15.313]]}, "run_times": ["melt and quench of 2 cells with the learned potential PET-MAD, 64 runs (164 atoms): 2,217 to 6,527 s each on 4 vCPUs (AMD EPYC, Intel Xeon).", "r²SCAN relaxation, 128 runs (164 atoms): 104 to 839 s each on 16 vCPUs (AMD EPYC, Intel Xeon).", "HSE06 single point, 4 runs (164 atoms): 380 to 562 s each on 16 vCPUs (AMD EPYC)."]}